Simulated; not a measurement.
{"formula": "Na2Am(CO3)(PO4)", "space_group": "P2_1/m", "property": "band gap", "method": {"name": "HSE06, without phonons or spin–orbit coupling", "program": "our DFT code", "known_error": "We have no test on such magnets, and in our tests on four magnetic dioxides of actinides HSE06 missed the measured gap by 0.3 eV on average."}, "notes": ["The least direct gap is taken within one spin.", "With americium this gap may depend on the code: in our one test, of its diiodide, VASP's was 0.4 eV narrower than our DFT code's.", "HSE06 with spin–orbit coupling isn't set up here for magnets.", "Spin–orbit coupling, which is left out, splits a partly filled f shell, and may change this gap markedly.", "Coordinates of k are in the reciprocal axes of the conventional cell.", "The remaining notes are on the crystal's structure and ground state.", "Nearly all the compounds of Am from which the hull is built are copies of like elements' compounds, so a missing competing phase is likelier than usual.", "A partly filled 5f shell has several states in r²SCAN, and a calculation can end in one that is up to 0.1 eV per atom above the lowest, with another gap and another ranking of the magnetic orders. In our tests against measurement, r²SCAN bound trivalent americium too weakly, by about 0.8 eV for each Am atom, and tetravalent by 0.4. So it can make americium divalent where it really isn't.", "The ground state's moments on americium are the spins alone, without the orbital moments that spin–orbit coupling brings. In trivalent americium, the usual kind, the orbital moment cancels the spin, so americium may really have no moment.", "r²SCAN puts the filled 5f levels of americium too high and the empty ones too low, so the real gap may be much wider than r²SCAN's, as it was by 1.5 to 2 eV in our tests of three dioxides.", "The ground state's two gaps alone don't show whether spin–orbit coupling has inverted the bands.", "r²SCAN can choose the wrong magnetic order, or give one to a crystal that really has none."], "caution": "The crystal's structure or ground state is in some doubt; see the notes after the results.", "values": {"band_gap_eV": 3.12, "gap_type": "indirect", "valence_top_at": "Γ", "conduction_bottom_at": "zone-boundary point k = (0.5, 0, 0.5)", "least_direct_gap_eV": 3.21, "least_direct_gap_at": "zone-boundary point k = (0.5, 0, 0.5)", "band_gap_with_spin_orbit_eV": null}, "structure": {"cell": {"a": 5.16, "b": 7.063, "c": 9.276, "beta": 89.67}, "sites": [["Na", "4f", 0.2475, 0.0078, 0.2035], ["Am", "2e", 0.2231, 0.25, 0.5984], ["C", "2e", 0.245, 0.25, 0.9047], ["P", "2e", 0.7223, 0.25, 0.4053], ["O", "2e", 0.0282, 0.25, 0.8332], ["O", "2e", 0.2536, 0.25, 0.0392], ["O", "2e", 0.4323, 0.25, 0.3644], ["O", "2e", 0.4517, 0.25, 0.823], ["O", "2e", 0.7212, 0.25, 0.5737], ["O", "4f", 0.1328, 0.5738, 0.6475]], "relaxed_in": "r²SCAN", "starting_structure": "a guess, made by putting other elements into another crystal's structure, with its cell estimated from like compounds, by learned potentials and a fit to DFT's volumes"}, "ground_state": {"method": "r²SCAN", "program": "our DFT code", "energy_above_hull_meV_per_atom": 36, "band_gap_eV": 0.55, "band_gap_with_spin_orbit_eV": 0.29, "magnetic_order": "ferromagnetic", "kind_of_order_is_decided_in_this_method": false}, "notes_on_the_results": {"notes": ["Both edges belong to the majority spin.", "The remaining notes are on the crystal's structure and ground state.", "The magnetic order is undecided, since the lowest states are too close to rank with confidence."]}, "run_times": {"this_property": ["Our DFT code, HSE06 single point with band energies, 2 runs (24 atoms, 24 k-points, bands at 5 k-points, spin-polarised): 8.3 to 11 min each on 16 vCPUs (Intel Xeon).", "Our DFT code, PBEsol+U single point, 2 runs (24 atoms, 12 k-points, spin-polarised): 37 to 47 s each on 4 vCPUs (Intel Xeon).", "Our DFT code, PBEsol+U search for the lowest filling of the orbitals (24 atoms, 12 k-points, spin-polarised, light settings): 4.8 min on 4 vCPUs (Intel Xeon).", "Together these used 5.5 vCPU-hours."]}}